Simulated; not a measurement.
{"formula": "Rb5CuAs2", "space_group": "P6_3/mmc", "property": "spin–orbit splittings at the band edges", "method": {"name": "r²SCAN with spin–orbit coupling", "program": "dft", "known_error": "In our tests on 11 semiconductors with no atom heavier than tellurium, r²SCAN's split-off energies were typically 5% under the measured ones (in Carrier and Wei, arXiv:cond-mat/0403409), while its gaps are usually too narrow, and its spin splittings have had only one test against measurement (Sakano et al., arXiv:1205.3005)."}, "notes": ["The bands, and so the gap, were made self-consistent with spin–orbit coupling, with no atom moved.", "The crystal has an inversion, which with time reversal keeps every level twofold, so no band's spins are split."], "caution": "The crystal's structure or ground state is in some doubt; see the notes after the results.", "values": {"r²SCAN_gap_without_the_coupling_eV": 0.36, "r²SCAN_gap_with_the_coupling_eV": 0.36, "valence_top_at": "M", "conduction_bottom_at": "Γ", "valence_spin_splitting_meV": 0, "valence_spin_splitting_coefficient_α_eV_Å": 0, "conduction_spin_splitting_meV": 0, "conduction_spin_splitting_coefficient_α_eV_Å": 0}, "structure": {"cell": {"a": 5.942, "c": 19.137}, "sites": [["Rb", "2c", "1/3", "2/3", 0.25], ["Rb", "4e", 0, 0, 0.1494], ["Rb", "4f", "1/3", "2/3", 0.05], ["Cu", "2d", "1/3", "2/3", 0.75], ["As", "4f", "1/3", "2/3", 0.6294]], "relaxed_in": "r²SCAN+rVV10", "starting_structure": "a calculated one, made by putting other elements into a structure from the Materials Project or the Crystallography Open Database and relaxing it with the learned potential PET-OMat"}, "ground_state": {"method": "r²SCAN+rVV10", "program": "dft", "energy_above_hull_meV_per_atom": 7, "magnetic_order": "none"}, "notes_on_the_results": {"notes": ["Without the coupling, neither edge is a threefold level that lies clear of the other bands, so no split-off energy is given.", "The remaining notes are on the crystal's structure and ground state.", "The crystal lies 7 meV per atom above another structure of this formula, one from Alexandria in space group R-3m.", "In r²SCAN+rVV10, a gap as narrow as this crystal's is often half the real one, or less."]}, "run_times": {"this_property": ["r²SCAN single point, 2 runs (16 atoms): 23 s (32 k-points) and 39 s (98 k-points) on 4 vCPUs (Intel Xeon).", "r²SCAN single point with band energies, 2 runs (16 atoms, 54 k-points): 10 s (bands at 18 k-points) and 18 s (bands at 45 k-points) on 16 vCPUs (Intel Xeon).", "r²SCAN single point with band energies (16 atoms, 54 k-points, bands at 10 k-points): 41 s on 4 vCPUs (Intel Xeon).", "r²SCAN+SOC single point with band energies (16 atoms, 50 k-points, with a search for the band edges over many further k-points): 25 s on 16 vCPUs (Intel Xeon).", "Together these used 21 vCPU-minutes."]}}